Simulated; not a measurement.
{"what": "One Xe atom of 25 eV hits bare Cu(111), along the normal, as an ion from a plasma would", "aimed_at": "point 1 of an evenly scattered sequence", "series": "Other records change one of the energy, the projectile, the angle, the aim and the surface.", "method": "Born–Oppenheimer dynamics on r²SCAN forces from plane-wave PAW DFT in VASP, at a cutoff of 400 eV, with the PAW files Cu and Xe_GW, the Γ point, Gaussian smearing of 0.2 eV and no dipole correction. Our script moved the atoms by velocity Verlet, with a varying time step. The slab was relaxed in r²SCAN, to forces of 0.03 eV/Å, and starts at rest, with no thermal or zero-point motion. The Xe arrives as a neutral atom with 25 eV far from the surface, and stands for an ion that has been neutralised on its way in. The atoms at the slab's back are on weak springs, with friction and a mass of at least 16 daltons, so that they take up the shock as a deep solid would. Atoms over 5.2 Å to the side of the first contact have a weaker friction, which takes up what would have spread sideways, unless the projectile has touched them or they're off their sites. Spin-polarised states are tried as atoms come loose, but only for H and for those with two or more unpaired electrons when free, and not always for fast ones, which can be taken out from 1 Å beyond a bond's length. If a trial's state is lower, and the atom or group that gains the moment is loose, that gets the difference back as motion, having been pulled back by too high a state. Otherwise the difference is lost. Whatever comes clear of the slab is taken out of the cell, and its energy is corrected for the rest of its way by calculating it and the slab apart. The run ends 60 fs after the last atom had 1 eV or was on its way out, or at a limit of time or steps. It goes on for up to 510 fs after the hardest collision while a halogen, or a projectile heavier than He, is driven in and most of the energy is potential, since it may then rebound. If a bond has changed, an atom other than H is over 2 Å from its place, or the slab has gained or lost an atom, it's then relaxed with its back held, which is a sudden quench.", "surface": "The slab was cut from the bulk crystal, with 5 atomic layers. The lowest 2 are held at the bulk's places. For this impact it was repeated sideways, to 2.58 times the area. The cell is Cu₁₅₅, over 170 Å², and 8.2 Å thick. Here only 31 atoms count as its back, and the rest are free.", "known_errors": "This is one trajectory, and no yield or mean. The first collision changes smoothly with the aim and the energy, but what leaves and what damage stays can change wholly with a shift of a few tenths of an Å, as a real surface's vibrations would bring. The surface is undamaged, where one under a plasma is soon disordered. The electrons stay in their ground state, so an ion's neutralisation energy and any heating of the electrons are left out. Along the part of its path that lies no more than 1 Å outside the slab, Lindhard and Scharff's formula puts the projectile's loss to them at 0.3 eV (1% of its energy), which is only a rough guide for so slow an atom. The usual cells' sizes and frictions were tested with the learned potential NEP89 and a ZBL repulsion, on 780 impacts of Ar at 25 to 75 eV on 13 surfaces, against cells of about 800 to 1,500 atoms, which for the amorphous ones were wider but no deeper. The projectile's fate was the same in 97%, and the energy that it kept differed by a mean 0.4% of the impact's. Where either cell lost an atom off its top, both lost as many in about 70%. The counts of broken bonds differed by 28% of their mean. In r²SCAN this method passed our check against measured scattering and trapping of noble gases on Pt and W, which doesn't test damage or sputtering. For Xe of 4 to 14 eV on Pt(111), the 89 of 96 trajectories that left at the measured angles lost a mean 47% of their energy, against 53% measured at 800 K (Rettner, Barker and Bethune, Phys. Rev. Lett. 67, 2183 (1991), read off a later replot). Their mean error was 11% of the loss, and 34% of its larger changes, of which 94% had the right sign. That met the mark that we had set beforehand. Of He atoms of 8, 15 and 25 eV on W(100), in a narrower cell of 64 atoms with the c(2×2) reconstruction, 0 of 32, 4 of 32, 9 of 32 weren't reflected, which a thin slab and a short run overstate, against 1%, 6%, 20% measured (van Gorkum and Kornelsen, Radiat. Eff. 52, 25 (1980)). That met the mark that we had set beforehand.", "depths": "Depths count down from the host's top, which is the highest atom of its own elements in the slab at rest, outside any loose molecule, and are negative above that. Bonds are judged by distance.", "first_atoms_near_the_line_of_flight_in_r²SCAN": [{"atom": "Cu", "depth_Å": 0.0, "off_the_line_by_Å": 0.71, "bonded_to": "9 Cu", "its_shortest_bond_Å": 2.51, "Bader_charge_e": -0.03}, {"atom": "Cu", "depth_Å": 0.0, "off_the_line_by_Å": 1.9, "bonded_to": "9 Cu", "its_shortest_bond_Å": 2.51, "Bader_charge_e": -0.03}, {"atom": "Cu", "depth_Å": 0.0, "off_the_line_by_Å": 1.96, "bonded_to": "9 Cu", "its_shortest_bond_Å": 2.51, "Bader_charge_e": -0.03}, {"atom": "Cu", "depth_Å": 2.08, "off_the_line_by_Å": 0.74, "bonded_to": "12 Cu", "its_shortest_bond_Å": 2.51, "Bader_charge_e": 0.03}], "outcome_in_r²SCAN": "The Xe is reflected, and keeps 3.25 eV (13.0% of its energy). Nothing else leaves within 556 fs. No bond is left broken or new.", "the_trajectory_in_r²SCAN": {"fs": 556, "steps": 121, "the_projectile's_greatest_depth_Å": -0.43, "its_closest_approaches_Å": {"Cu": 1.76}, "what_came_clear": [{"what": "Xe", "through": "the top", "clear_after_fs": 497, "kinetic_energy_far_away_eV": 3.25, "degrees_from_the_normal": 7, "turned_by_degrees": 173, "cost_of_the_rest_of_its_way_when_taken_out_eV": 0.02}], "greatest_kinetic_energy_of_one_of_the_slab's_atoms_eV": {"Cu": {"in_the_trajectory": 11.0, "from_a_head-on_collision_of_two_free_atoms": 21.98}}, "where_the_energy_is_at_the_end_eV": {"the_motion_of_all_that_left": 3.25, "the_motion_of_all_that_stayed": 2.88, "potential_energy": 5.49, "taken_up_by_friction": 13.29, "lost_by_the_total's_error": 0.08}, "some_steps": {"columns": ["fs", "the projectile's depth, Å", "its kinetic energy, eV", "its nearest atom, Å", "the slab's kinetic energy, eV", "the potential energy, eV"], "rows": [[1.3, -4.32, 25.05, "Cu 4.38", 0.0, -0.05], [11.6, -3.7, 25.04, "Cu 3.77", 0.0, -0.07], [22.3, -3.05, 24.95, "Cu 3.13", 0.0, 0.0], [33.0, -2.4, 24.33, "Cu 2.51", 0.01, 0.59], [44.2, -1.75, 20.04, "Cu 1.93", 0.34, 4.51], [51.9, -1.38, 11.72, "Cu 1.76", 4.09, 9.14], [60.0, -1.11, 5.81, "Cu 1.96", 11.06, 7.94], [100.9, -0.53, 0.28, "Cu 2.46", 9.99, 14.54], [230.2, -1.05, 1.07, "Cu 2.89", 6.33, 11.01], [334.4, -2.92, 3.39, "Cu 2.78", 7.06, 5.21], [391.3, -4.21, 3.5, "Cu 3.12", 5.76, 5.61], [478.9, -6.14, 3.28, "Cu 4.45", 4.22, 5.44], [520.6, null, null, null, 3.28, 5.61]]}}, "the_hardest_collision": {"about": "The step with the greatest force on the projectile, before anything had left. Its potential energy counts from the slab at rest and the projectile far away, and is a single point in each method on r²SCAN's structures. ", "fs": 51.9, "depth_Å": -1.38, "nearest_atom": "Cu", "distance_Å": 1.76, "r²SCAN_force_eV_per_Å": 30.8, "the_projectile's_kinetic_energy_eV": 11.72, "potential_energy_eV": {"r²SCAN": 9.14, "r²SCAN+rVV10": 8.8, "PBEsol": 8.43, "RPBE": 10.29}, "the_methods'_spread": "1.86 eV, which is 7% of the impact's energy"}, "starting_structure": {"about": "36 atoms at and beneath the first contact, relaxed in r²SCAN. All places are in Cartesian Å, with x and y from the aim, and z from the host's top. The line of flight crosses x = y = 0 at z = 2.00.", "cell": [[13.081, 5.035, 0.0], [-10.901, 8.811, 0.0], [0.0, 0.0, 22.2]], "atoms": ["Cu -0.71 -0.04 0.00", "Cu 1.46 1.22 0.00", "Cu 1.47 -1.31 0.00", "Cu -0.72 2.47 0.00", "Cu -0.72 -2.56 0.00", "Cu -2.90 1.22 0.00", "Cu -2.89 -1.30 0.00", "Cu 3.65 -0.04 0.00", "Cu 1.47 3.74 0.00", "Cu 1.47 -3.82 0.00", "Cu 3.65 2.48 0.00", "Cu 3.65 -2.56 0.00", "Cu -2.90 3.74 0.00", "Cu -2.89 -3.82 0.00", "Cu -0.71 4.99 0.00", "Cu -5.08 -0.04 0.00", "Cu -0.71 -5.07 0.00", "Cu 0.74 -0.04 -2.08", "Cu -1.44 1.22 -2.08", "Cu -1.44 -1.30 -2.08", "Cu 0.74 2.48 -2.08", "Cu 0.74 -2.56 -2.08", "Cu 2.92 1.22 -2.08", "Cu 2.92 -1.30 -2.08", "Cu -3.61 -0.04 -2.08", "Cu -1.44 3.74 -2.08", "Cu -1.44 -3.82 -2.08", "Cu -3.62 2.47 -2.08", "Cu -3.63 -2.56 -2.08", "Cu 2.92 3.74 -2.08", "Cu 2.92 -3.82 -2.08", "Cu 0.01 1.22 -4.16", "Cu 0.01 -1.30 -4.15", "Cu -2.17 -0.04 -4.16", "Cu 2.20 -0.04 -4.16", "Cu -2.16 2.48 -4.16"]}, "run_times": ["r²SCAN relaxation in VASP (155 atoms): 2,697 s on 32 vCPUs (Intel Xeon).", "single points of a free atom or molecule in VASP, in several spin states (r²SCAN) (1 atoms): 139 s on 16 vCPUs (AMD EPYC).", "a leg of a r²SCAN trajectory in VASP, 2 runs (156 atoms): 10,632 to 12,233 s each on 32 vCPUs (Intel Xeon).", "single points in VASP (r²SCAN, r²SCAN+rVV10, PBEsol, RPBE), 2 runs (155 to 156 atoms): 761 to 1,386 s each on 32 vCPUs (AMD EPYC).", "single points of a free atom or molecule in VASP, in several spin states (r²SCAN, r²SCAN+rVV10, PBEsol, RPBE) (1 atoms): 111 s on 16 vCPUs (AMD EPYC).", "r²SCAN relaxation in VASP, after an impact (155 atoms): 9,088 s on 32 vCPUs (Intel Xeon).", "r²SCAN single point in VASP, with Bader's charges by critic2 (155 atoms): 992 s on 32 vCPUs (Intel Xeon)."]}